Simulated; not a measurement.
{"formula": "Cr2CoNi6", "space_group": "Fmmm", "property": "orbital make-up of the electronic states", "method": {"name": "r²SCAN, with Löwdin's projections of the states", "program": "our DFT code", "known_error": "In our tests on 61 crystals, our DFT code and VASP agreed within 0.05 eV on a centre and 1 point on a share nine times in ten, but another choice of orbitals often changes a share by 10 to 60% of itself, and typically moves a centre by 0.1 eV, or by 0.3 for an early metal's d and 0.7 for a metal's p."}, "notes": ["Our DFT code projects the states on free atoms' orbitals, made orthogonal by Löwdin's method, and our own script averages over energy, so counts and shares are approximate.", "A shell's centre is the mean energy of the middle 80% of its filled states, over all its element's atoms, and its marks are the means around their 10% and 90% points. Its count includes its share of the bonds, so a formally empty shell has one too.", "Energies are from the Fermi level, and states are counted down to −12 eV, or −17 for Cr 3d. A shell may have gaps between its marks, so its centre is a mean and needn't be a level. Weight in a distant band can pull a mark far out, and the centre too.", "Densities of states are of both spins, and are converged to about 5%, except beside narrow peaks and in dips. Those at the Fermi level are averaged over about 0.1 eV, so beside a steep edge they take in its tail.", "The rest of the states lies in shells that aren't named, such as most elements' outer s, or in no orbital, as between the atoms. Most metals' empty p shells aren't projected on, so their neighbours' counts and shares take in part of that weight.", "The remaining notes are on the crystal's structure and ground state.", "r²SCAN puts the magnetic metals Cr, Fe and Co too low in energy beside many of their compounds, so one that has been made can seem unstable, most of all where that element is among its competing phases.", "r²SCAN can give a metal moments that are too large, or that the real one lacks, and can choose the wrong order."], "caution": "The crystal's structure or ground state is in some doubt; see the notes after the results.", "structure": {"cell": {"a": 3.491, "b": 10.65, "c": 10.657}, "sites": [["Cr", "8h", 0, 0.3327, 0], ["Co", "4a", 0, 0, 0], ["Ni", "8i", 0, 0, 0.3328], ["Ni", "16m", 0, 0.1654, 0.169]], "relaxed_in": "r²SCAN", "starting_structure": "a calculated one from the Alexandria database"}, "values": {"filled_shells": {"Cr 3d": {"electrons_per_atom": 5.1, "centre_eV": -2.25, "lower_mark_eV": -4.5, "upper_mark_eV": -0.4}, "Co 3d": {"electrons_per_atom": 7.7, "centre_eV": -2.69, "lower_mark_eV": -4.5, "upper_mark_eV": -0.6}, "Ni 3d": {"electrons_per_atom": 8.8, "centre_eV": -2.16, "lower_mark_eV": -4.0, "upper_mark_eV": -0.6}}, "states_at_the_fermi_level_per_eV_per_atom": 1.02, "mean_states_per_eV_per_atom_in_ranges_from_the_fermi_level": {"−1.5 to 0 eV": 1.76, "−0.3 to 0 eV": 1.21, "0 to 0.3 eV": 0.85, "0 to 1.5 eV": 0.72}, "shares_at_the_fermi_level_percent": {"Ni 3d": 54, "Cr 3d": 25, "Co 3d": 12, "the rest": 9}, "states_at_the_fermi_level_per_eV_per_atom_of_its_element": {"Cr 3d": 1.14, "Co 3d": 1.1, "Ni 3d": 0.83}}, "ground_state": {"method": "r²SCAN", "program": "our DFT code", "energy_above_hull_meV_per_atom": 74, "magnetic_order": "ferrimagnetic"}, "notes_on_the_results": {"notes": ["Within 1.5 eV of the Fermi level the density of states, per eV and atom and averaged over about 0.1 eV, is highest (2.39) at the lower end of that range. Within 1.5 eV of the Fermi level it is lowest (0.48) at +1.10 eV.", "The remaining notes are on the crystal's structure and ground state.", "In its magnetic order, a distortion shifts atoms by up to 0.03 Å, which is averaged out in the structure that is given."]}, "run_times": {"this_property": ["Our DFT code, r²SCAN single point with density of states (9 atoms, 11×11×11 k-mesh, 21×21×21 k-mesh for the density of states, spin-polarised): 5.8 min on 16 vCPUs (AMD EPYC)."]}}